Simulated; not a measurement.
{"formula": "CaTi2Ir2", "space_group": "I4/mmm", "property": "optical response and colour of a metal", "method": {"name": "r²SCAN", "program": "dft", "known_error": "In our tests on 21 metals, its reflectance near 633 nm missed the measured one by 4 percentage points in the median, but by 19 to 28 in copper, TiN and AuAl₂, and in an earlier test by 38 in VN."}, "notes": ["The spectrum is that of independent particles, without local fields or spin–orbit coupling. The free electrons' damping isn't calculated, but taken as 0.1 eV. The transitions between bands are smeared by 0.1 eV, and their lifetimes, which would smooth peaks and dips, are left out.", "A reflectance is a flat surface's at normal incidence, and the colour is that of its mirror reflection in daylight. They and ε are means over polarisations. The film is free-standing and has that mean ε, and the sunlight is AM1.5G. The sphere is far smaller than the wavelength, and a value for a range is a mean over photon energy. The dip is the lowest clear local minimum from 390 to 750 nm, and its place is only rough.", "The lowest plasmon is taken as the first energy at which ε₁ rises through zero with an ε₂ under 2, or under 5 if that zero is sharp. The strongest peak of energy loss can lie far higher. Over 8 eV ε₁ often grazes zero, so the plasmon can be many eV wide, and another zero could have counted. Its energy hasn't been tested against measurement."], "values": {"unscreened_plasma_energy_of_free_electrons_eV": 3.43, "least_unscreened_plasma_energy_over_polarisations_eV": 3.24, "polarisation_of_plasmon_and_onset": "along c", "lowest_plasmon_eV": 10.95, "interband_onset_eV": null, "reflectance_percent": {"450 nm": 43, "550 nm": 43, "633 nm": 44, "650 nm": 46}, "permittivity_at_633_nm": {"ε1": 3.3, "ε2": 14}, "dip_in_reflectance": {"wavelength_nm": 390, "reflectance_percent": 40}, "interband_ε2": {"0.5 eV": 44, "0.75 eV": 30, "1 eV": 17, "1.25 eV": 16, "1.5 eV": 16, "2 eV": 13, "3 eV": 12, "5 eV": 14}, "colour_CIELAB": {"L*": 71, "a*": 0, "b*": 0, "C*": 0}, "sunlight_absorbed_by_an_opaque_piece_percent": 51, "daylight_through_a_10_nm_film_percent": 31, "width_of_hyperbolic_range_eV": 0.0, "absorption_of_a_small_sphere_in_water_um2_per_um3": {"400 to 700 nm": 13, "700 to 1350 nm": 6.9}, "mean_interband_ε2_from_800_to_2500_nm": 22}, "structure": {"cell": {"a": 4.226, "c": 10.849}, "sites": [["Ca", "2a", 0, 0, 0], ["Ti", "4d", 0, 0.5, 0.25], ["Ir", "4e", 0, 0, 0.3801]], "relaxed_in": "r²SCAN", "starting_structure": "a calculated one from the Open Quantum Materials Database"}, "ground_state": {"method": "r²SCAN", "program": "dft", "energy_above_hull_meV_per_atom": 0, "magnetic_order": "none"}, "notes_on_the_results": {"notes": ["The free electrons' plasma energy is 3.43 eV (3.2 across c and 3.8 along c). The plasmon is given for light polarised along c, where the crystal conducts best. That polarisation's ε₁ first rises through zero at 1.27 eV, but with an ε₂ of 13 that is too damped to count as a plasmon. The lowest zero that is sharp, or has little loss, is the plasmon at 10.95 eV.", "Up to 8 eV, the mean ε₂ of the transitions between bands has a local peak of 16 at 4.6 eV. For light polarised along c, the ε₂ of the transitions between bands is already over 1 at 0.3 eV, the lowest energy that is looked at, so no onset is given. A clear window, in which it stays under 1 just above the plasmon, is looked for only where the plasmon lies under 5 eV.", "At 633 nm, depending on the polarisation, it reflects 42% across c and 47% along c, a contrast of 5 points.", "The absorption of a small sphere of it in water has no strong, clear peak between 0.5 and 5 eV, but rises to 39 μm² per μm³ by 5 eV. The sphere's plasmon needs ε₁ near −3.5 and a small ε₂.", "From 1.04 eV to 1.27 eV, ε₁ is negative for one polarisation and positive for another, and that is the widest of several such stretches. But to count as hyperbolic it has to be larger in size than ε₂ in both, and no such range is 0.05 eV wide. Within that stretch it comes nearest at 1.18 eV, where ε is 5.2 + 17i across c and −4.4 + 15i along c."]}, "run_times": {"this_property": ["r²SCAN single point with independent-particle optics (5 atoms, 600 k-points, 54 empty bands): 4.8 min on 4 vCPUs (AMD EPYC)."]}}